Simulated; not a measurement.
{"fragment": "CH3NCH2", "formula": "C2H5N", "face": "C49-TiSi₂(021)", "about": "Part of a network of reactions for the thermal atomic layer deposition of TiSi2 on itself. The slab was cut from the crystal at rev-vdW-DF2's lattice (a = 3.537, b = 13.585, c = 3.572 Å), and is 8.6 Å thick, with its lowest 56% of atoms held and Si outermost. In rev-vdW-DF2 it had the lowest surface energy, by only 0.1%, of 34 endings of 9 low-index faces that aren't polar, each in its smallest cell, at chemical potentials midway between those of the film's equilibria with its two neighbouring solids. In rev-vdW-DF2's tests of this slab with Cl, CO and an adatom, a finer k-mesh than the energies' moved an energy of adsorption by up to 0.010 eV (0.7%), a wider cell (where the site was the same) by 0.01 eV (0.8%), and more held layers by 0.04 eV (3.3%), where the percentages are of those energies' mean size. By rev-vdW-DF2's static energies this ending would take up more Si even at the film's Si-poor limit, so a lone fragment here binds to a face that would probably be partly covered. The solid TiSi2 of a cycle's reactions is the usual form, against which this one's static energy is -0.015 eV an atom in rev-vdW-DF2. The film is taken to be this form of the crystal, though it may grow in another, or be amorphous.", "method": "Plane-wave PAW DFT. rev-vdW-DF2 made the structures and vibrations, from starts that learned potentials proposed, and r²SCAN+rVV10, optB88-vdW and RPBE are single points on those structures. optB88-vdW is close kin to rev-vdW-DF2, so their agreement shows little, and RPBE has no dispersion, so it binds large fragments too weakly. A star marks what is adsorbed. Each fragment is alone in its cell on a clean face, where a film that grows is crowded and rough. Energies are electronic, with no zero-point energy unless they say so. The slab is Ti30Si60, with its lowest 50 atoms held, in a cell of 1.36 nm² by 25 Å, with a dipole correction. Its k-mesh is 2×2 shifted for structures and 3×3 for energies, which are extrapolated from a Gaussian smearing of 0.2 eV. Each energy had a search for lower electronic states. rev-vdW-DF2's also tested for a magnet, and the other methods have spin only where it found one. Free molecules and solids were relaxed in rev-vdW-DF2 too, in cells and meshes of their own, and each method has one cutoff for them and the slab. Atoms count as bonded within 1.22 times the sum of their covalent radii plus 0.1 Å, and hollows of different stacking aren't told apart. Wavenumbers are with the slab held still, so by the reduced mass the stretch of a bond to one of its atoms is too low, by up to about half where that atom is much the lighter.", "search": "The learned potential PET-MAD relaxed 112 starts, which were made by docking it at random sites. It then tried 64 changes to the lowest. Another learned potential relaxed 144 more starts. DFT relaxed 5 of the proposed structures.", "known_errors": ["Against 9 binding energies of H, O and small molecules on Ru, Rh and Ir, derived from measurements, the mean absolute error was 0.33 eV (29% of the mean size) in rev-vdW-DF2, 0.49 (43%) in r²SCAN+rVV10, 0.33 (29%) in optB88-vdW and 0.29 (25%) in RPBE. In rev-vdW-DF2, all of them were too strong. RPBE's error is mostly that of NH₃ and two alkanes, which it binds too weakly or not at all. In rev-vdW-DF2, 7 differences between them of over 0.2 eV (0.61 on average) were 25% off, and 100% had the right sign. So rev-vdW-DF2 missed our pass mark (0.2 eV and 25%, with differences under 50% off and 85% right in sign). Trends between faces are barely tested. No measured case had a halogen, a precursor or a large ligand, or was on Mo or a compound.", "A random 75 early fragments were searched again, about three times as hard and from another seed. In rev-vdW-DF2 that found a state over 0.1 eV lower (3% of a mean formation energy) in 6 of them, by at most 0.8 eV. The larger ones among them had had about 50 to 65 starts on PET-MAD, where later ones have 112."], "adsorption_energy_eV": {"reaction": "CH3NCH2(g) → CH3NCH2*", "rev-vdW-DF2": -1.69, "r²SCAN+rVV10": -1.88, "optB88-vdW": -1.67, "RPBE": -0.7, "range": "1.18 eV, 79% of their mean size (0.21 eV without RPBE)", "signs": "agree"}, "formation_energy_eV": {"reaction": "2 CH4(g) + NH3(g) → CH3NCH2* + 3 H2(g)", "rev-vdW-DF2": 1.41, "r²SCAN+rVV10": 1.61, "optB88-vdW": 1.38, "RPBE": 2.62, "range": "1.24 eV, 71% of their mean size (0.23 eV without RPBE)", "signs": "agree"}, "desorption": {"about": "Whole, by detailed balance with an ideal gas, assuming that every collision sticks with no barrier, on 15 sites a nm². It may react sooner. The adsorbate's atoms vibrate harmonically on a rigid slab, with imaginary modes and those under 50 cm⁻¹ raised to that, which understates the entropy of what is loosely bound.", "°C": [200, 300, 400], "rev-vdW-DF2_zero_point_change_on_adsorbing_eV": 0.06, "free_energy_of_adsorption_at_10_Pa_eV": {"rev-vdW-DF2": [-0.3, -0.02, 0.25], "r²SCAN+rVV10": [-0.49, -0.21, 0.07], "optB88-vdW": [-0.28, 0.0, 0.28], "RPBE": [0.69, 0.97, 1.24]}, "log10_rate_constant_per_s": {"rev-vdW-DF2": [0.9, 3.8, 5.9], "r²SCAN+rVV10": [-1.1, 2.2, 4.5], "optB88-vdW": [1.1, 4.0, 6.1], "RPBE": [11.4, 12.5, 13.3], "range": [12.5, 10.3, 8.8], "range_without_RPBE": [2.2, 1.8, 1.6]}}, "in_rev-vdW-DF2": {"bonded": "C to 1 Si; N to 1 Si and 1 Ti", "bonds_to_the_slab_Å": {"C1–Si(s)": [2.01], "N4–Si(s)": [1.83], "N4–Ti(s)": [2.38]}, "own_bonds_Å": {"C1–H2": 1.11, "C1–H3": 1.11, "C1–N4": 1.5, "N4–C5": 1.48, "C5–H6": 1.1, "C5–H7": 1.1, "C5–H8": 1.1}, "bader_charge_e": -1.28, "bader_charges_e": {"C1": -0.29, "H2": 0.01, "H3": 0.03, "N4": -1.37, "C5": 0.3, "H6": 0.03, "H7": 0.01, "H8": 0.02}, "work_function_eV": {"clean": 4.95, "with_it": 4.4}, "d_band_centre_of_the_bonded_atoms_when_clean_eV": 1.01, "largest_move_of_a_slab_atom_Å": 0.32, "wavenumbers_cm-1": "121 160 181 241 301 352 438 588 696 845 1024 1091 1108 1150 1206 1384 1402 1424 1443 2875 2903 2917 2973 3006", "poses_and_their_eV_above_it_on_the_structures_mesh": [["C to 1 Si; N to 1 Si and 1 Ti", 0.0], ["C to 1 Si; N to 1 Si and 1 Ti", 0.13], ["C to 1 Si and 1 Ti; N to 1 Si and 1 Ti", 0.14], ["C to 1 Si; N to 1 Si and 1 Ti", 0.17], ["C to 1 Si; N to 2 Ti", 0.23]], "structure_Å": "C1 0.00 0.00 1.13; H2 0.95 0.47 1.46; H3 -0.40 -0.57 1.99; N4 -0.97 1.10 0.78; C5 -1.44 1.78 2.00; H6 -2.17 2.55 1.74; H7 -1.91 1.06 2.70; H8 -0.59 2.26 2.51; Si(s) 0.27 -1.36 -0.33; Ti(s) -0.43 2.65 -0.95; Si(s) -2.21 0.59 -0.47"}, "run_times": ["a search for a fragment's poses with the learned potential PET-MAD (98 atoms): 886 s on 16 vCPUs (Intel Xeon).", "relaxations with a learned potential, and not DFT (98 atoms): 20 s on one shared H100.", "rev-vdW-DF2 relaxation of a slab, 6 runs (90 to 98 atoms): 52 to 280 s each on 16 vCPUs (AMD EPYC, Intel Xeon).", "rev-vdW-DF2 single point on a slab, with a search for lower electronic states, 3 runs (90 to 98 atoms): 31 to 283 s each on 16 vCPUs (AMD EPYC, Intel Xeon).", "r²SCAN+rVV10 single point on a slab, with a search for lower electronic states, 2 runs (90 to 98 atoms): 119 to 151 s each on 16 vCPUs (AMD EPYC).", "optB88-vdW single point on a slab, with a search for lower electronic states, 2 runs (90 to 98 atoms): 33 to 62 s each on 16 vCPUs (AMD EPYC).", "RPBE single point on a slab, with a search for lower electronic states, 2 runs (90 to 98 atoms): 44 to 49 s each on 16 vCPUs (AMD EPYC, Intel Xeon).", "rev-vdW-DF2 force constants of an adsorbate by finite differences in the DFT code, 2 runs (98 atoms): 388 to 539 s each on 16 vCPUs (AMD EPYC, Intel Xeon)."]}